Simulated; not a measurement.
{"formula": "AuGeSi", "space_group": "Pmm2", "property": "optical response and colour of a metal", "method": {"name": "r²SCAN", "program": "dft", "known_error": "In our tests on 21 metals, its reflectance near 633 nm missed the measured one by 4 percentage points in the median, but by 19 to 28 in copper, TiN and AuAl₂, and in an earlier test by 38 in VN."}, "notes": ["The spectrum is that of independent particles, without local fields or spin–orbit coupling. The free electrons' damping isn't calculated, but taken as 0.1 eV. The transitions between bands are smeared by 0.1 eV, and their lifetimes, which would smooth peaks and dips, are left out.", "A reflectance is a flat surface's at normal incidence, and the colour is that of its mirror reflection in daylight. They and ε are means over polarisations. The film is free-standing and has that mean ε, and the sunlight is AM1.5G. The sphere is far smaller than the wavelength, and a value for a range is a mean over photon energy.", "r²SCAN puts the filled d bands of Au too high, so any transitions from them begin too low, in a true metal by some tenths of an eV.", "The lowest plasmon is taken as the first energy at which ε₁ rises through zero with an ε₂ under 2, or under 5 if that zero is sharp. The strongest peak of energy loss can lie far higher. Over 8 eV ε₁ often grazes zero, so the plasmon can be many eV wide, and another zero could have counted. Its energy hasn't been tested against measurement."], "structure": {"cell": {"a": 3.94, "b": 3.904, "c": 8.822}, "sites": [["Au", "1a", 0, 0, 0], ["Au", "1c", 0.5, 0, 0.2099], ["Ge", "1a", 0, 0, 0.3785], ["Ge", "1b", 0, 0.5, 0.542], ["Si", "1c", 0.5, 0, 0.8495], ["Si", "1d", 0.5, 0.5, 0.6996]], "relaxed_in": "r²SCAN", "starting_structure": "a calculated one from the Alexandria database"}, "values": {"unscreened_plasma_energy_of_free_electrons_eV": 3.98, "least_unscreened_plasma_energy_over_polarisations_eV": 1.23, "polarisation_of_plasmon_and_onset": "along a", "lowest_plasmon_eV": 14.64, "interband_onset_eV": 0.38, "reflectance_percent": {"450 nm": 44, "550 nm": 44, "633 nm": 47, "650 nm": 48}, "permittivity_at_633_nm": {"ε1": 5.5, "ε2": 11}, "interband_ε2": {"0.5 eV": 4.6, "0.75 eV": 9.9, "1 eV": 8.3, "1.25 eV": 12, "1.5 eV": 18, "2 eV": 10, "3 eV": 13, "5 eV": 9.9}, "colour_CIELAB": {"L*": 73, "a*": 2, "b*": 1, "C*": 2}, "sunlight_absorbed_by_an_opaque_piece_percent": 53, "daylight_through_a_10_nm_film_percent": 35, "width_of_hyperbolic_range_eV": 0.6, "absorption_of_a_small_sphere_in_water_um2_per_um3": {"400 to 700 nm": 13, "700 to 1350 nm": 3.6}, "mean_interband_ε2_from_800_to_2500_nm": 11}, "ground_state": {"method": "r²SCAN", "program": "dft", "energy_above_hull_meV_per_atom": 84, "magnetic_order": "none"}, "notes_on_the_results": {"notes": ["The free electrons' plasma energy is 3.98 eV (6.1 along a, 1.2 along b and 2.9 along c). The plasmon is given for light polarised along a, where the crystal conducts best. That polarisation's ε₁ first rises through zero at 2.41 eV, but with an ε₂ of 9.7 that is too damped to count as a plasmon. The lowest zero that is sharp, or has little loss, is the plasmon at 14.64 eV.", "Up to 8 eV, the mean ε₂ of the transitions between bands has local peaks of 18 at 1.5 eV and 17 at 4.0 eV. For light polarised along a, the ε₂ of the transitions between bands first reaches 1 at 0.38 eV. A clear window, in which it stays under 1 just above the plasmon, is looked for only where the plasmon lies under 5 eV.", "At 633 nm, by axis, ε is −7.7 + 11i along a, 14 + 3.4i along b and 11 + 18i along c. Depending on the polarisation, it reflects 62% along a, 34% along b and 46% along c, a contrast of 28 points.", "The absorption of a small sphere of it in water has no strong, clear peak between 0.5 and 5 eV, but rises to 54 μm² per μm³ by 5 eV. The sphere's plasmon needs ε₁ near −3.5 and a small ε₂.", "From 0.36 eV to 0.96 eV the crystal is hyperbolic: ε₁ is negative for one polarisation and positive for another, and in both larger in size than ε₂. The loss matters least at 0.54 eV, where ε is −95 + 27i along a, 9.9 + 3.6i along b and 0.29 + 15i along c. Its lower end is set by the positive ε₁, and just beyond it ε is 3.4 + 4.1i along b. Its upper end is set by the negative ε₁, and just beyond it ε is −20 + 20i along a."]}, "run_times": {"this_property": ["r²SCAN single point with independent-particle optics (6 atoms, 432 k-points, 216-point k-mesh for the optics, 77 bands, k·p interpolation between the k-points): 70 s on 4 vCPUs (Intel Xeon)."]}}